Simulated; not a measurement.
{"formula": "NaYbAs2O7", "space_group": "C2", "property": "electric field gradients and quadrupole couplings", "method": {"name": "r²SCAN", "program": "dft", "known_error": "In our tests on 74 crystals, none a known magnet or with a U, 83 quadrupole couplings lay typically 10% from the measured ones, but small ones can be far off, and in four salts with nearly degenerate d orbitals Fe's Mössbauer splittings were mostly 1.6 to 3 times too large."}, "notes": ["The gradients are for atoms at rest. Vzz is the tensor's principal value of largest size. A coupling is the size of eQVzz/h, for the isotope's tabulated quadrupole moment Q (Stone, IAEA, INDC(NDS)-0833, 2021). A site's number counts its element's sites in the structure's order.", "Spin–orbit coupling is left out, which can move the gradients at and beside Yb. In our tests it moved some heavy elements' by next to nothing, and Bi's in Bi₂Se₃ by over half.", "The gradients are those of the magnetic state, whose order, uneven filling of the orbitals or slight distortion can give a site a gradient or an asymmetry that the structure's symmetry forbids. Where it makes a site's atoms differ, the largest is given. An NQR line leaves out the hyperfine field of that order, which would split it.", "The remaining notes are on the crystal's structure and ground state.", "r²SCAN binds trivalent Yb too weakly, by about 0.6 eV for each Yb atom beyond its usual error, and divalent YbCl₂ by 0.4, in our tests against measurement. It also puts Yb's filled 4f levels too high, which narrows the gap of a compound of divalent Yb or closes it.", "Beside the open 4f shell of trivalent Ce, Eu or Yb, the gap in r²SCAN usually opens at the 4f levels, and was 4 to 8 times too narrow in our tests on five oxides.", "With spin–orbit coupling a gap in r²SCAN is usually too narrow, so it needn't be nearer the real one than the gap without.", "r²SCAN can choose the wrong magnetic order, or give one to a crystal that really has none."], "caution": "The crystal's structure or ground state is in some doubt; see the notes after the results.", "values": {"sites": {"Na": {"Vzz_1e21_V_per_m2": 1.62, "asymmetry": 0.42, "isotope": "23Na", "quadrupole_coupling_size_MHz": 4.08, "highest_NQR_line_MHz": 2.1}, "Yb": {"Vzz_1e21_V_per_m2": null}, "As": {"Vzz_1e21_V_per_m2": 13.1, "asymmetry": 0.1, "Vzz_axis": "towards a neighbouring O", "isotope": "75As", "quadrupole_coupling_size_MHz": 98.4, "highest_NQR_line_MHz": 49.3}, "O1": {"Vzz_1e21_V_per_m2": 15.2, "asymmetry": 0.48, "isotope": "17O", "quadrupole_coupling_size_MHz": 9.41, "highest_NQR_line_MHz": 2.71}, "O2": {"Vzz_1e21_V_per_m2": 13.6, "asymmetry": 0.12, "isotope": "17O", "quadrupole_coupling_size_MHz": 8.45, "highest_NQR_line_MHz": 2.53}, "O3": {"Vzz_1e21_V_per_m2": 13.3, "asymmetry": 0.2, "isotope": "17O", "quadrupole_coupling_size_MHz": 8.25, "highest_NQR_line_MHz": 2.46}, "O4": {"Vzz_1e21_V_per_m2": 13.5, "asymmetry": 0.13, "isotope": "17O", "quadrupole_coupling_size_MHz": 8.35, "highest_NQR_line_MHz": 2.5}}}, "structure": {"cell": {"a": 7.065, "b": 9.067, "c": 4.939, "beta": 102.31}, "sites": [["Na", "2a", 0, 0, 0], ["Yb", "2a", 0, 0.6154, 0], ["As", "4c", 0.2132, 0.2869, 0.4152], ["O", "2b", 0, 0.2192, 0.5], ["O", "4c", 0.1263, 0.7992, 0.2847], ["O", "4c", 0.1759, 0.4484, 0.2529], ["O", "4c", 0.244, 0.6507, 0.7919]], "relaxed_in": "r²SCAN", "starting_structure": "a calculated one from the Alexandria database"}, "ground_state": {"method": "r²SCAN", "program": "dft", "energy_above_hull_meV_per_atom": 4, "magnetic_order": "ferromagnetic", "kind_of_order_is_decided_in_this_method": false}, "notes_on_the_results": {"notes": ["In 10²¹ V/m², Vzz comes out as +5.56 (asymmetry 0.19) at Yb. That isn't given as a value, since the f shell may be partly filled, and this calculation can't be relied on for which of its orbitals are filled.", "Among the atoms of As, Vzz lies along 2 different directions.", "By Löwdin's projections, As's p orbital along the axis of Vzz holds 0.65 electrons, and the two across it 0.65 each on average. These counts move charge from anions to cations, so they compare only between sites with like neighbours, and to about 0.03 electron. In our tests an imbalance of under 0.2 electron followed the gradient poorly.", "The remaining notes are on the crystal's structure and ground state.", "The magnetic order is undecided, since the lowest states are too close to rank with confidence.", "The gap depends on the order: in r²SCAN and on the same k-points, another state, with opposed spins and no net moment, has a gap that is 0.06 eV wider."]}, "run_times": {"this_property": ["r²SCAN single point with electric field gradients (11 atoms, 288 k-points, spin-polarised): 65 s on 16 vCPUs (Intel Xeon).", "r²SCAN single point (11 atoms, 288 k-points, spin-polarised): 75 s on 16 vCPUs (Intel Xeon).", "Together these used 37 vCPU-minutes."]}}